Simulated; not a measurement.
{"formula": "InNpI6", "space_group": "C2", "property": "orbital make-up of the electronic states", "method": {"name": "r²SCAN+rVV10, with Löwdin's projections of the states", "program": "our DFT code", "known_error": "In our tests on 61 crystals, our DFT code and VASP agreed within 0.05 eV on a centre and 1 point on a share nine times in ten, but another choice of orbitals often changes a share by 10 to 60% of itself, and typically moves a centre by 0.1 eV, or by 0.3 for an early metal's d and 0.7 for a metal's p."}, "notes": ["Our DFT code projects the states on free atoms' orbitals, made orthogonal by Löwdin's method, and our own script averages over energy, so counts and shares are approximate.", "A shell's centre is the mean energy of the middle 80% of its filled states, over all its element's atoms, and its marks are the means around their 10% and 90% points. Its count includes its share of the bonds, so a formally empty shell has one too.", "Energies are from the valence-band top, and states are counted down to −12 eV, or −17 for In 5s, In 5p, Np 6d and I 5p. A shell may have gaps between its marks, so its centre is a mean and needn't be a level. Weight in a distant band can pull a mark far out, and the centre too.", "In reality the 5f states of Np are much changed by spin–orbit coupling and by correlation, which are left out, so their figures are only a rough guide.", "The shares of the highest filled and the lowest empty state are means over any states that are degenerate with them. Those within 0.3 eV can differ, since a flatter band nearby can outweigh that state.", "The rest of the states lies in shells that aren't named, such as most elements' outer s, or in no orbital, as between the atoms. Most metals' empty p shells aren't projected on, so their neighbours' counts and shares take in part of that weight.", "The d shell of Np is wide enough to take in part of the neighbours' states, so its weight in the filled states can be too high.", "These states are calculated without spin–orbit coupling, which would split I 5p and In 5p.", "The remaining notes are on the crystal's structure and ground state.", "A partly filled 5f shell has several states in r²SCAN, and a calculation can end in one that is up to 0.1 eV per atom above the lowest, with another gap and another ranking of the magnetic orders.", "The ground state's moments on neptunium are the spins alone, without the orbital moments that spin–orbit coupling brings. The real moments on neptunium, and their order, may be quite different, or they may vanish.", "r²SCAN puts the filled 5f levels of neptunium too high and the empty ones too low, so the real gap may be much wider than r²SCAN's, as it was by 1.5 to 2 eV in our tests of three dioxides.", "With spin–orbit coupling a gap in r²SCAN+rVV10 is usually too narrow, so it needn't be nearer the real one than the gap without.", "r²SCAN+rVV10 can choose the wrong magnetic order, or give one to a crystal that really has none."], "caution": "The crystal's structure or ground state is in some doubt; see the notes after the results.", "structure": {"cell": {"a": 7.48, "b": 13.081, "c": 7.348, "beta": 109.66}, "sites": [["In", "2a", 0, 0, 0], ["Np", "2a", 0, 0.3325, 0], ["I", "4c", 0.2402, 0.1576, 0.254], ["I", "4c", 0.2378, 1.0025, 0.7546], ["I", "4c", 0.2392, 0.842, 0.253]], "relaxed_in": "r²SCAN+rVV10", "starting_structure": "a calculated one from the Open Quantum Materials Database"}, "values": {"filled_shells": {"In 5s": {"electrons_per_atom": 1.1, "centre_eV": -6.3, "lower_mark_eV": -11.9, "upper_mark_eV": -5.2}, "In 5p": {"electrons_per_atom": 1.7, "centre_eV": null, "lower_mark_eV": null, "upper_mark_eV": -2.8}, "Np 6d": {"electrons_per_atom": 1.8, "centre_eV": null, "lower_mark_eV": null, "upper_mark_eV": -1.6}, "Np 5f": {"electrons_per_atom": 4.2, "centre_eV": -0.32, "lower_mark_eV": -1.6, "upper_mark_eV": -0.1}, "I 5p": {"electrons_per_atom": 5.2, "centre_eV": -2.24, "lower_mark_eV": -3.7, "upper_mark_eV": -1.3}}, "shares_within_0.3_eV_of_the_valence_band_top_percent": {"Np 5f": 87, "I 5p": 11}, "shares_within_0.3_eV_of_the_conduction_band_bottom_percent": {"In 5s": 41, "I 5p": 40, "Np 6d": 12, "Np 5f": 3, "the rest": 5}, "shares_of_the_highest_filled_state_percent": {"Np 5f": 78, "I 5p": 20, "the rest": 1}, "shares_of_the_lowest_empty_state_percent": {"In 5s": 42, "I 5p": 39, "Np 6d": 12, "Np 5f": 2, "the rest": 5}}, "ground_state": {"method": "r²SCAN+rVV10", "program": "our DFT code", "energy_above_hull_meV_per_atom": 25, "magnetic_order": "antiferromagnetic"}, "notes_on_the_results": {"notes": ["Part of In 5p lies far down, among the s bands, which pull its lower mark down to −12.6 eV, and can pull its centre too, which comes out at −5.94 eV, so neither is given as a value.", "Part of Np 6d lies far down, among the s bands, which pull its lower mark down to −12.4 eV, and can pull its centre too, which comes out at −3.81 eV, so neither is given as a value.", "The remaining notes are on the crystal's structure and ground state.", "In its magnetic order, a distortion strains the crystal by up to 0.7% and shifts atoms by up to 0.03 Å, which is averaged out in the structure that is given."]}, "run_times": {"this_property": ["Our DFT code, r²SCAN+rVV10 single point with density of states (16 atoms, 48 k-points, 320-point k-mesh for the density of states, spin-polarised): 12 min on 16 vCPUs (Intel Xeon)."]}}